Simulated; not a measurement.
{"formula": "Li2ScIO6", "space_group": "R3", "property": "point defect", "of": {"defect": "Li vacancy", "site": ["Li", "3a", 0, 0, 0.4889]}, "method": {"name": "r²SCAN supercell at one k-point, searched from several starting structures in PBEsol, corrected for its size, and set against HSE06's band edges", "program": "VASP 6.6.1, with our DFT code for the band edges and the permittivity, and pydefect 0.10.1 for the correction", "known_error": "This sort of defect wasn't checked systematically, but donors' levels deeper than 0.1 eV were 0.4 eV from measured ones on average, and anion vacancies' 0.6 eV, and localised holes were up to 0.8 eV too deep; formation energies were 0.5 eV off for Schottky and Frenkel pairs, nearly all in halides, and a like calculation of neutral oxygen vacancies was 0.8 eV off."}, "notes": ["The remaining notes are on the crystal's structure and ground state.", "The gap in r²SCAN is typically 20 to 30% too narrow, by our tests."], "caution": "Some of these results are doubtful; see the notes after them.", "structure": {"cell": {"a": 5.124, "c": 13.735}, "sites": [["Li", "3a", 0, 0, 0], ["Li", "3a", 0, 0, 0.4889], ["Sc", "3a", 0, 0, 0.2123], ["I", "3a", 0, 0, 0.706], ["O", "9b", 0.0116, 0.3794, 0.4465], ["O", "9b", 0.0502, 0.6836, 0.2892]], "relaxed_in": "r²SCAN", "starting_structure": "a calculated one from the Alexandria database"}, "values": {"host_band_gap_eV": 4.67, "stable_charges": [0, -1], "further_charges_may_be_stable": true, "transition_levels": [{"charges": "0/-1", "above_valence_band_eV": 1.2, "below_conduction_band_eV": 3.46, "kind": "hole localised at the defect"}], "formation_energy_with_fermi_level_at_valence_band_top_eV": {"+1": 1.93, "0": 1.81, "-1": 3.01}, "formation_energy_with_fermi_level_in_mid_gap_eV": 0.68, "growth_for_these_energies": {"chemical_potentials_from_elements_at_0_K_eV": {"Li": -3.62}, "in_equilibrium_with": ["I₂ gas at 1000 K and 1 bar", "solid Sc₂O₃ from the Materials Project", "solid Li₅IO₆ (structure by analogy)"]}, "unpaired_electrons": {"0": 1, "-1": 0}, "capture_of_a_carrier": {"charge_before": 0, "captures": "electron", "zero_phonon_line_eV": 3.46, "relaxation_energy_eV": 1.23, "mean_phonon_energy_meV": 62, "huang_rhys_factor": 19.7, "classical_barrier_to_nonradiative_capture_eV": 1.02, "emission_peak_if_radiative_eV": 2.24, "emission_width_at_300_K_eV": 0.71}}, "ground_state": {"method": "r²SCAN", "program": "our DFT code", "energy_above_hull_meV_per_atom": 0, "magnetic_order": "none"}, "notes_on_the_results": {"notes": ["Charges from +1 to −1 were calculated, in a supercell of 80 atoms whose images lie 10.2 Å apart. There, at one mean-value k-point, away from Γ, VASP relaxed eight defect structures with PBEsol, and then, with r²SCAN, the best at each charge that the defect held. A relaxation stops, often at its first step in the second functional, once it is predicted to gain under 4 meV more in the first or 8 meV in the second, and that gain is counted. One that runs out of steps may have up to 50 meV left. The size correction (after Kumagai and Oba) uses a static permittivity of 13.2 to 19.9 by axis. Of two sites it is on the one that is lowest at a charge of −1, by 0.16 eV in PBEsol. Its other charges were started only there, and on another site its levels may differ.", "Aligned by the mean electrostatic potential, HSE06's valence-band top lies 0.84 eV below r²SCAN's, and its conduction-band bottom 0.44 eV above r²SCAN's, whose gap is 3.39 eV with the supercell's settings. These values leave out spin–orbit coupling, which hardly changes the ground state's gap. Unless it is said below, a deep level stays put while those edges move, so its depth changes by that edge's shift.", "At the level (0/−1) the hole is localised on a single O (one with 1 I, 1 Li and 1 Sc neighbours). Its energy is taken from the orbital that it empties, in the distorted cell with that orbital filled, since r²SCAN would spread it out, and moves with the valence-band top from r²SCAN to HSE06. It isn't known whether the defect can turn positive, since no starting structure put a second hole into the first one's distortion.", "At a charge of −1, its 6 nearest O (at first 2.00 to 2.37 Å away) move about 0.1 Å outwards. At a charge of 0 the defect has the localised hole. 73% of its orbital is on one O, with 8% on another O nearby. The first O's bond to I, of 1.86 Å, lengthens by 0.10 Å, its bond to Li, of 1.96 Å, lengthens by 0.05 Å, and its bond to Sc, of 2.03 Å, lengthens by 0.20 Å.", "At a charge of +1 it or the atoms near it can rearrange, but the best such structure that was found misses being stable by 0.12 eV where it comes nearest: its 6 nearest O (at first 2.00 to 2.37 Å away) move by up to 0.2 Å outwards and 0.6 Å inwards, and two O have formed a bond of 1.54 Å.", "By these energies the crystal can't form from I₂ and O₂ at 1000 K and 1 bar (−1.06 eV for I and −1.10 eV for O), so the growth that needs the least of those gases is taken, whether or not it is the best.", "At a charge of 0 the defect can capture an electron from the conduction-band bottom, which frees 3.46 eV. The atoms then move, by 2.0 amu^½ Å in mass-weighted distance, and give 1.23 eV to phonons, so the emission peaks at 2.24 eV. Of that relaxation, 0.38 eV is the correction for the cell's size, mostly for the ions' polarisation beyond it. The motion and its forces are only those within the cell. By the forces that set off that motion, the phonons' mean energy is 62 meV, and so the Huang–Rhys factor is 20. That makes the band 0.65 eV wide at half its height in the cold, and 0.71 eV at 300 K. The two states' parabolas cross 1.0 eV up, which is the classical barrier to capture without light. Any error in HSE06's gap passes into these energies. Stiff modes rule the phonons' mean energy, so the Huang–Rhys factor is a lower bound. The electron is taken from its band's edge, though by this method it first traps itself in this crystal, by 0.88 eV, which would lower the zero-phonon line by as much. In our tests in GaN, this method's emission peaks were 0.15 to 0.9 eV too low.", "By this method a hole also traps itself in the perfect crystal, by 0.80 eV, so no more than the rest of its depth binds it to the defect.", "With the Fermi level less than 1.66 eV below the conduction-band bottom its energy is below zero, so it would form until it had pushed the Fermi level back.", "HSE06 often makes so wide a gap too narrow, by a few tenths of an eV or, in the widest, by over 2 eV, so levels may lie further from one edge or both than is given, and one just inside the true gap may be missed. The edges' error also passes into the formation energies of charged states, and of those with a shallow or localised carrier."]}, "run_times": {"this_property": ["Our DFT code, r²SCAN single point (10 atoms, 98 k-points): 10 s on 4 vCPUs (Intel Xeon).", "Our DFT code, HSE06 single point with band energies (10 atoms, 4×4×4 k-mesh, bands at 1 k-point): 15 s on 16 vCPUs (Intel Xeon).", "Our DFT code, r²SCAN single point with band energies (10 atoms, 6×6×6 k-mesh, bands at 4 k-points): 16 s on 4 vCPUs (Intel Xeon).", "Our DFT code, r²SCAN DFPT Γ-point phonons, permittivity and Born charges with their ground state (10 atoms, 98 k-points, further k-points of its own for the field's response): 22 s on 16 vCPUs (Intel Xeon).", "pydefect, finite-size charge corrections, 14 runs: 2 to 3 s each on 4 vCPUs (AMD EPYC), summing to 30 s.", "Its runs, timed or not, include those on the perfect crystal, and any on an element, but not those behind its hull of competing phases."]}}